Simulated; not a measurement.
{"formula": "LiScSnF6", "space_group": "P312", "property": "spin–orbit splittings at the band edges", "method": {"name": "r²SCAN with spin–orbit coupling", "program": "dft", "known_error": "In our tests on 11 semiconductors with no atom heavier than tellurium, r²SCAN's split-off energies were typically 5% under the measured ones (in Carrier and Wei, arXiv:cond-mat/0403409), while its gaps are usually too narrow, and its spin splittings have had only one test against measurement (Sakano et al., arXiv:1205.3005)."}, "notes": ["The bands, and so the gap, were made self-consistent with spin–orbit coupling, with no atom moved.", "The remaining notes are on the crystal's structure and ground state.", "The gap of a halide in r²SCAN is typically 25 to 35% too narrow, by our tests."], "structure": {"cell": {"a": 5.293, "c": 5.182}, "sites": [["Li", "1a", 0, 0, 0], ["Sc", "1c", "1/3", "2/3", 0], ["Sn", "1f", "2/3", "1/3", 0.5], ["F", "6l", 0.0303, 0.3359, 0.7851]], "relaxed_in": "r²SCAN", "starting_structure": "a calculated one from the Alexandria database"}, "values": {"r²SCAN_gap_without_the_coupling_eV": 4.74, "r²SCAN_gap_with_the_coupling_eV": 4.69, "valence_top_at": "A", "conduction_bottom_at": "M", "valence_spin_splitting_meV": 0, "valence_spin_splitting_coefficient_α_eV_Å": "under 0.05", "conduction_spin_splitting_meV": 0, "conduction_spin_splitting_coefficient_α_eV_Å": 0.1}, "ground_state": {"method": "r²SCAN", "program": "dft", "energy_above_hull_meV_per_atom": 60, "magnetic_order": "none"}, "notes_on_the_results": {"notes": ["Without the coupling, neither edge is a threefold level that lies clear of the other bands, so no split-off energy is given.", "Spins at the valence edge: the band's two branches lie within 1 meV of each other. Near A they have no splitting that is linear in k, or one with a coefficient under 0.05 eV Å.", "Spins at the conduction edge: the band's two branches lie within 1 meV of each other. Near M they part by 2αk, with a linear coefficient α of 0.10 eV Å roughly along [0 1 −3] and next to nothing across it. The spins keep mostly to one axis, roughly along [0 1 1]. Their component along it makes up 94% of their squared length, with each direction of k weighted by its splitting squared. The points that are equivalent to it, or nearly, have other axes, and over them all the share is 51%. Rashba's pattern makes up 40% of the spins' squared length, with the same weights."]}, "run_times": {"this_property": ["r²SCAN+SOC single point with band energies (9 atoms, 81 k-points, with a search for the band edges over many further k-points): 12 s on 16 vCPUs (Intel Xeon)."]}}